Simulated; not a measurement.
{"molecule": "AlCl2(OH)", "what": "The cross section and rate for the ionisation of dichloro(hydroxo)aluminium by electrons, with its polarisability, in the gas", "formula": "HAlCl2O", "ligands": {"OH": "hydroxo"}, "about": "Each species is calculated as one molecule in vacuum, in its lowest form found. Molecules are chosen to fill series, and some have never been made.", "series": ["The ions of MCl2(OH), in the gas", "The ions of Al(OH)X2, in the gas", "The ions of AlCl2X, in the gas", "The ions of AlClₙ(OH), in the gas", "The ions of AlCl₃₋ₙ(OH)ₙ, in the gas"], "method": {"structure": "The lowest form found of the neutral, a singlet, from starts that the learned potential OrbMol-v2 proposed. It was relaxed in ωB97X-D3(BJ), in PySCF.", "cross_section": "The binary-encounter-Bethe (BEB) model of Kim and Rudd (Phys. Rev. A 50, 3954), a formula with no fitted constant, on the binding and kinetic energies of Hartree–Fock orbitals from PySCF 2.15.1. Those are in def2-TZVP. The level with the largest share (92%) of the orbital that ωB97X-D3(BJ)'s ion lacks is moved to ωB97M-V's vertical ionisation energy, as is any that lies above that, and the others keep Hartree–Fock's energies, which are often too deep. The rates depend strongly on those levels, so they're rougher than the peak. It's the total over all the ions that a collision gives, but leaves out excitation followed by autoionisation. Orbitals of like energies are listed together. Atoms beyond Ne have that basis uncontracted, and SBKJC core potentials, after Huo and Kim (Chem. Phys. Lett. 319, 576). Ionisation from those cores is left out.", "on_G₀W₀'s_levels": "The same sum, on ωB97X-D3(BJ)'s orbitals in that basis, with their binding energies from PySCF's G₀W₀ (density-fitted, by analytic continuation), and with no level moved. Each estimates a band of the photoelectron spectrum, without spin–orbit coupling, though beyond about 20 eV a real band often breaks up into satellites. Levels that DFT puts deeper than 40 eV only keep DFT's energies, and are marked so. A level's make-up is Löwdin's, in the free atoms' orbitals.", "dipole_and_polarisability": "ωB97M-V without its VV10 term, in PySCF, with all electrons in x2c-TZVPPall and diffuse functions. The polarisability is the electronic part alone, from the dipole in small static fields."}, "checks_against_measurements": ["On 13 measured peak cross sections of main-group molecules (etchants, CO2 and halides of Si, Ga, Ge and Sn), BEB on Hartree–Fock's levels is off by a mean of 1.54 Å² (20.6%), and it misses the limits that were set beforehand (20% in values, 50% in their differences, and 85% of those with the right sign). Its mean signed error is -9.8%, and its largest is 3.71 Å². Its differences between related molecules are 38% off, and 10 of the 11 that are clearly not zero have the right sign. On those 13, BEB on G₀W₀'s levels is off by 22.7%, and misses the limits too. On 7 more (alcohols, oxides of nitrogen and C2H2), which are too few to judge, the two are off by 12.5% and 20.6%, or 16.1% and 19.5% with a rough value for SiMe4.", "The rates, and the cross sections away from the peak, aren't checked.", "On 240 measured photoelectron bands up to 20 eV, of 50 small closed-shell molecules with no metal (matched in order), G₀W₀ is off by a mean of 0.24 eV (1.6%) and at most 1.0 eV, which passes the limit of 3% that was set beforehand. On 58 measured first bands of closed shells, many with heavy atoms, G₀W₀ is off by a mean of 0.15 eV (1.3%) and at most 0.5 eV, which passes the limit of 3% that was set beforehand. Radicals' aren't checked.", "On 16 measured polarisabilities (of hydrides, halides, three metallocenes and OsO4), ωB97M-V is off by a mean of 0.31 Å³ (3.6%), which passes the limit of 6% that was set beforehand, as do its trends. It had no case like this one, so this counts as unchecked."], "vertical_ionisation_energy_eV": {"ωB97M-V": 11.9, "PBE0-D3(BJ)": 11.48, "r²SCAN-D4": 11.18, "B2GP-PLYP-D3(BJ)": 11.93, "CCSD(T)": 12.08}, "Hartree–Fock_orbitals_[binding_eV,kinetic_eV,electrons]": [[12.7, 24.5, 2, "moved to the ionisation energy"], [12.9, 22.7, 2], [13.3, 25.0, 4], [14.2, 31.1, 2], [14.4, 51.2, 2], [15.0, 38.7, 2], [16.0, 30.2, 2], [19.3, 47.6, 2], [29.7, 14.3, 4], [36.2, 72.0, 2], [559.5, 794.4, 2]], "BEB_cross_section_Å²": {"12 eV": 0.00958, "15 eV": 0.821, "20 eV": 3.24, "30 eV": 6.55, "50 eV": 9.34, "70 eV": 9.95, "100 eV": 9.7, "200 eV": 7.68, "500 eV": 4.49, "1000 eV": 2.71}, "its_peak": {"eV": 75, "Å²": 9.96}, "BEB_rate_coefficient_for_Maxwellian_electrons_m³_per_s": {"kT = 2 eV": {"value": 1.1e-16, "with_the_methods'_highest_and_lowest_ionisation_energies": [1.1e-16, 1.3e-16]}, "kT = 3 eV": {"value": 1.3e-15, "with_the_methods'_highest_and_lowest_ionisation_energies": [1.3e-15, 1.4e-15]}, "kT = 5 eV": {"value": 1.1e-14, "with_the_methods'_highest_and_lowest_ionisation_energies": [1.1e-14, 1.1e-14]}, "kT = 10 eV": {"value": 6.3e-14, "with_the_methods'_highest_and_lowest_ionisation_energies": [6.3e-14, 6.6e-14]}}, "on_G₀W₀'s_levels": {"G₀W₀_levels_[binding_eV,kinetic_eV,electrons,make-up]": [[12.1, 26.9, 2, "93% Cl 3p"], [12.4, 23.6, 2, "97% Cl 3p"], [12.6, 40.6, 2, "50% Cl 3p, 48% O 2p"], [12.7, 30.0, 2, "79% Cl 3p"], [13.3, 36.2, 2, "43% O 2p, 41% Cl 3p"], [13.3, 39.5, 2, "53% Cl 3p, 41% O 2p"], [14.0, 29.5, 2, "69% Cl 3p, 21% O 2p"], [15.2, 25.6, 2, "67% Cl 3p"], [18.1, 47.3, 2, "69% O 2p"], [25.4, 14.5, 4, "84% Cl 3s"], [31.4, 72.5, 2, "74% O 2s"], [523.1, 793.9, 2, "100% O 1s", "DFT's"]], "BEB_cross_section_Å²": {"15 eV": 1.11, "20 eV": 3.75, "30 eV": 7.35, "50 eV": 10.3, "70 eV": 10.9, "100 eV": 10.6, "200 eV": 8.32, "500 eV": 4.84, "1000 eV": 2.92}, "its_peak": {"eV": 73, "Å²": 10.9}, "BEB_rate_coefficient_for_Maxwellian_electrons_m³_per_s": {"kT = 2 eV": 1.4e-16, "kT = 3 eV": 1.6e-15, "kT = 5 eV": 1.2e-14, "kT = 10 eV": 7.2e-14}, "agreement": "Its first level, at 12.14 eV, is 2% above ωB97M-V's vertical ionisation energy without its spin–orbit shift. Its peak is 9% above that on Hartree–Fock's levels, and its rate at kT = 3 eV is 21% above theirs."}, "in_ωB97M-V": {"dipole_moment_D": 1.58, "mean_polarisability_Å³": 8.02}, "atoms_in_ωB97X-D3(BJ)_Å": "Al 0.000 0.000 0.000; Cl -0.343 0.862 -1.849; Cl 1.865 -0.806 0.433; O -1.251 -0.033 1.122; H -1.169 -0.415 1.996", "run_times": ["ωB97X-D3(BJ) relaxations of a neutral species, with its vibrations, and its single points in four functionals and with spin–orbit coupling, and its ions at that structure, its Hartree–Fock orbitals and its dipole in small fields, in PySCF (5 atoms): 213 s on 4 vCPUs (Intel Xeon).", "ωB97X-D3(BJ) single points of a neutral and its cation, with the neutral's Hartree–Fock orbitals and G0W0 levels, in PySCF (5 atoms): 25 s on 4 vCPUs (Intel Xeon)."]}